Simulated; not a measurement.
{"formula": "CsKAl2Cl8", "space_group": "R-3", "property": "electric field gradients and quadrupole couplings", "method": {"name": "r²SCAN+rVV10", "program": "dft", "known_error": "In our tests on 74 crystals, 83 quadrupole couplings of various elements lay typically 10% from the measured ones, and within 25% four times in five, though small ones can be far off."}, "notes": ["The gradients are for atoms at rest. Vzz is the tensor's principal value of largest size. A coupling is the size of eQVzz/h, for the isotope's tabulated quadrupole moment Q (Stone, IAEA, INDC(NDS)-0833, 2021). A site's number counts its element's sites in the structure's order.", "The remaining notes are on the crystal's structure and ground state.", "The gap of a halide in r²SCAN+rVV10 is typically 25 to 35% too narrow, by our tests."], "structure": {"cell": {"a": 6.639, "c": 28.102}, "sites": [["Cs", "3a", 0, 0, 0], ["K", "3b", 0, 0, 0.5], ["Al", "6c", 0, 0, 0.2553], ["Cl", "6c", 0, 0, 0.3316], ["Cl", "18f", 0.006, 0.3903, 0.4367]], "relaxed_in": "r²SCAN+rVV10", "starting_structure": "a calculated one from the Alexandria database"}, "values": {"sites": {"Cs": {"Vzz_1e21_V_per_m2": -3.66, "asymmetry": 0.0, "isotope": "133Cs", "quadrupole_coupling_size_MHz": 0.303, "highest_NQR_line_MHz": 0.065}, "K": {"Vzz_1e21_V_per_m2": -0.008, "asymmetry": 0.0, "isotope": "39K", "quadrupole_coupling_size_MHz": 0.012, "highest_NQR_line_MHz": 0.006}, "Al": {"Vzz_1e21_V_per_m2": -0.117, "asymmetry": 0.0, "isotope": "27Al", "quadrupole_coupling_size_MHz": 0.416, "highest_NQR_line_MHz": 0.125}, "Cl1": {"Vzz_1e21_V_per_m2": 11.2, "asymmetry": 0.0, "Vzz_axis": "along c (towards a neighbouring Al)", "isotope": "35Cl", "quadrupole_coupling_size_MHz": 22.1, "highest_NQR_line_MHz": 11.0}, "Cl2": {"Vzz_1e21_V_per_m2": 11.2, "asymmetry": 0.16, "Vzz_axis": "towards a neighbouring Al", "isotope": "35Cl", "quadrupole_coupling_size_MHz": 22.1, "highest_NQR_line_MHz": 11.1}}}, "ground_state": {"method": "r²SCAN+rVV10", "program": "dft", "energy_above_hull_meV_per_atom": 7, "magnetic_order": "none"}, "notes_on_the_results": {"notes": ["By Löwdin's projections, Cl1's p orbital along the axis of Vzz holds 1.70 electrons, and the two across it 1.88 each on average; Cl2's p orbital along the axis of Vzz holds 1.70 electrons, and the two across it 1.90 each on average. These counts move charge from anions to cations, so they compare only between sites with like neighbours, and to about 0.03 electron. In our tests an imbalance of under 0.2 electron followed the gradient poorly."]}, "run_times": {"this_property": ["r²SCAN+rVV10 single point with electric field gradients (12 atoms, 108 k-points): 26 s on 4 vCPUs (Intel Xeon).", "r²SCAN+rVV10 single point (12 atoms, 108 k-points): 43 s on 4 vCPUs (Intel Xeon).", "Together these used 4.6 vCPU-minutes."]}}